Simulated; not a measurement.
{"formula": "MgTi2Mo", "space_group": "P4/mmm", "property": "Bader charges", "method": {"name": "r²SCAN, with Bader's analysis of the density", "program": "our DFT code", "known_error": "In our tests on over 100 crystals, our DFT code's and VASP's mean charges of an element differed by 0.01 e in the median, and by about 0.3 e at most, in perchlorates, where our DFT code's match a calculation with all the electrons."}, "notes": ["A Bader charge is not an oxidation state: in a salt it's usually smaller, and in an alloy it also counts how the atoms share the space.", "Our own script averages the atoms' charges, and gives any maximum of the density on a bond between two like atoms of a non-metal or metalloid to those atoms.", "Electrons between the atoms, as in an electride, count as an atom's unless the density has a maximum there."], "caution": "Some of these results are doubtful; see the notes after them.", "structure": {"cell": {"a": 3.244, "c": 6.74}, "sites": [["Mg", "1a", 0, 0, 0], ["Ti", "2h", 0.5, 0.5, 0.2911], ["Mo", "1b", 0, 0, 0.5]], "relaxed_in": "r²SCAN", "starting_structure": "a calculated one from the Alexandria database"}, "values": {"mean_charges_e": {"Mg": null, "Ti": 0.56, "Mo": -2.16}, "mean_basin_volumes_Å3": {"Mg": 8.4, "Ti": 16.2, "Mo": 28.4}, "electrons_outside_the_atoms_per_formula_unit": null}, "ground_state": {"method": "r²SCAN", "program": "our DFT code", "energy_above_hull_meV_per_atom": 49, "magnetic_order": "none"}, "notes_on_the_results": {"notes": ["The density has maxima away from the nuclei, whose 0.20 electrons per formula unit belong to no atom.", "Some are so faint that a small change of the density could remove them. Mg has +1.24 e with them and about +1.05 without, so its charge is not settled.", "The basins leave out 2% of the cell, where the density is under 0.001 electrons per bohr³ or belongs to no atom."]}, "run_times": {"this_property": ["Our DFT code, r²SCAN single point with Bader charges (4 atoms, 2,800 k-points): 20 s on 4 vCPUs (AMD EPYC)."]}}